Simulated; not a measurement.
{"formula": "TaFeSi", "space_group": "Pnma", "property": "shifts of the vibrations at Γ with pressure", "method": {"name": "harmonic modes at Γ, from force constants by displacements in r²SCAN, in cells with 2% less and more volume, with the shape and atoms relaxed, in the same magnetic order", "program": "The DFT code, with our own scripts for the modes and their slopes", "known_error": "In our only test on a metal, Sb, the slope was nearly twice the measured one, while in 14 insulators without moments, half of 62 measured slopes, all under 10 cm⁻¹ per GPa, were met within 0.4."}, "notes": ["A Grüneisen parameter is −d ln ν/d ln V, and a slope is that times the frequency over the bulk modulus, both at zero pressure and 0 K.", "In our tests, two codes' Grüneisen parameters differed by up to 0.15 for lines above 170 cm⁻¹, and mostly by up to 0.4 for those from 90 to 150, and none under 90 was compared. For a line near 90 cm⁻¹ that pressure softens fast, they were −5.9 and −4.4.", "In our tests on 20 non-magnetic metals in r²SCAN, 1.5 times the k-points along each axis changed the highest line's Grüneisen parameter by 3% or less in 18, and by 10 and 14% in the other two.", "The k-points can move a metal's low modes far: in our tests a denser mesh raised one by half in one metal, and made a large imaginary one real in another.", "The values leave out spin–orbit coupling.", "The remaining notes are on the crystal's structure and ground state.", "r²SCAN can give a metal moments that are too large, or that the real one lacks, and can choose the wrong order."], "caution": "Some of these results are doubtful; see the notes after them.", "structure": {"cell": {"a": 6.292, "b": 3.513, "c": 7.402}, "sites": [["Ta", "4c", 0.0329, 0.25, 0.1681], ["Fe", "4c", 0.1374, 0.25, 0.5639], ["Si", "4c", 0.2672, 0.25, 0.8697]], "relaxed_in": "r²SCAN", "starting_structure": "a calculated one from the Materials Project"}, "values": {"highest_mode_slope_cm-1_per_GPa": 2.7, "highest_mode_gruneisen_parameter": 1.25, "least_gruneisen_parameter_of_modes_from_50_cm-1": 1.02, "modes": [{"frequency_cm-1": 98, "symmetry": "B1g", "allowed_in": "Raman", "gruneisen_parameter": 2.1, "slope_cm-1_per_GPa": 1.1, "kinetic_energy_and_motion": "Ta 90%"}, {"frequency_cm-1": 102, "symmetry": "Ag", "allowed_in": "Raman", "gruneisen_parameter": 2.5, "slope_cm-1_per_GPa": 1.3, "kinetic_energy_and_motion": "Ta 80%"}, {"frequency_cm-1": 116, "symmetry": "Ag", "allowed_in": "Raman", "gruneisen_parameter": 1.8, "slope_cm-1_per_GPa": 1.0, "kinetic_energy_and_motion": "Ta 90%"}, {"frequency_cm-1": 123, "symmetry": "B1u", "allowed_in": "infrared", "gruneisen_parameter": 1.8, "slope_cm-1_per_GPa": 1.1, "kinetic_energy_and_motion": "Ta 75%, Fe 16%"}, {"frequency_cm-1": 127, "symmetry": "B2g", "allowed_in": "Raman", "gruneisen_parameter": 1.6, "slope_cm-1_per_GPa": 1.0, "kinetic_energy_and_motion": "Ta 92%"}, {"frequency_cm-1": 133, "symmetry": "B3u", "allowed_in": "infrared", "gruneisen_parameter": 1.6, "slope_cm-1_per_GPa": 1.1, "kinetic_energy_and_motion": "Ta 98%"}, {"frequency_cm-1": 135, "symmetry": "B3g", "allowed_in": "Raman", "gruneisen_parameter": 2.5, "slope_cm-1_per_GPa": 1.7, "kinetic_energy_and_motion": "Ta 98%"}, {"frequency_cm-1": 138, "symmetry": "Au", "allowed_in": "neither Raman nor infrared", "gruneisen_parameter": 1.6, "slope_cm-1_per_GPa": 1.1, "kinetic_energy_and_motion": "Ta 100%"}, {"frequency_cm-1": 145, "symmetry": "B2g", "allowed_in": "Raman", "gruneisen_parameter": 1.3, "slope_cm-1_per_GPa": 1.0, "kinetic_energy_and_motion": "Ta 100%"}, {"frequency_cm-1": 166, "symmetry": "Au", "allowed_in": "neither Raman nor infrared", "gruneisen_parameter": 2.0, "slope_cm-1_per_GPa": 1.7, "kinetic_energy_and_motion": "Fe 91%"}, {"frequency_cm-1": 183, "symmetry": "B3u", "allowed_in": "infrared", "gruneisen_parameter": 2.17, "slope_cm-1_per_GPa": 2.0, "kinetic_energy_and_motion": "Fe 67%, Ta 24%"}, {"frequency_cm-1": 186, "symmetry": "B2u", "allowed_in": "infrared", "gruneisen_parameter": 1.88, "slope_cm-1_per_GPa": 1.8, "kinetic_energy_and_motion": "Fe 72%, Ta 27%"}, {"frequency_cm-1": 192, "symmetry": "B1g", "allowed_in": "Raman", "gruneisen_parameter": 2.27, "slope_cm-1_per_GPa": 2.2, "kinetic_energy_and_motion": "Fe 89%"}, {"frequency_cm-1": 197, "symmetry": "B3g", "allowed_in": "Raman", "gruneisen_parameter": 1.9, "slope_cm-1_per_GPa": 1.9, "kinetic_energy_and_motion": "Fe 89%"}, {"frequency_cm-1": 204, "symmetry": "B1u", "allowed_in": "infrared", "gruneisen_parameter": 1.73, "slope_cm-1_per_GPa": 1.8, "kinetic_energy_and_motion": "Fe 83%"}, {"frequency_cm-1": 208, "symmetry": "B1u", "allowed_in": "infrared", "gruneisen_parameter": 1.68, "slope_cm-1_per_GPa": 1.8, "kinetic_energy_and_motion": "Fe 50%, Ta 38%"}, {"frequency_cm-1": 214, "symmetry": "Ag", "allowed_in": "Raman", "gruneisen_parameter": 1.5, "slope_cm-1_per_GPa": 1.6, "kinetic_energy_and_motion": "Fe 66%, Ta 19%"}, {"frequency_cm-1": 232, "symmetry": "B2g", "allowed_in": "Raman", "gruneisen_parameter": 1.81, "slope_cm-1_per_GPa": 2.1, "kinetic_energy_and_motion": "Fe 92%"}, {"frequency_cm-1": 240, "symmetry": "Ag", "allowed_in": "Raman", "gruneisen_parameter": 1.56, "slope_cm-1_per_GPa": 1.9, "kinetic_energy_and_motion": "Fe 91%"}, {"frequency_cm-1": 251, "symmetry": "B3u", "allowed_in": "infrared", "gruneisen_parameter": 1.72, "slope_cm-1_per_GPa": 2.2, "kinetic_energy_and_motion": "Fe 95%"}, {"frequency_cm-1": 259, "symmetry": "B2g", "allowed_in": "Raman", "gruneisen_parameter": 1.49, "slope_cm-1_per_GPa": 2.0, "kinetic_energy_and_motion": "Fe 98%"}, {"frequency_cm-1": 358, "symmetry": "B2g", "allowed_in": "Raman", "gruneisen_parameter": 1.02, "slope_cm-1_per_GPa": 1.9, "kinetic_energy_and_motion": "Si 95%; stretches Fe–Si"}, {"frequency_cm-1": 383, "symmetry": "B3u", "allowed_in": "infrared", "gruneisen_parameter": 1.45, "slope_cm-1_per_GPa": 2.8, "kinetic_energy_and_motion": "Si 94%; stretches Fe–Si"}, {"frequency_cm-1": 398, "symmetry": "Ag", "allowed_in": "Raman", "gruneisen_parameter": 1.49, "slope_cm-1_per_GPa": 3.0, "kinetic_energy_and_motion": "Si 87%; stretches Fe–Si"}, {"frequency_cm-1": 409, "symmetry": "B3g", "allowed_in": "Raman", "gruneisen_parameter": 1.55, "slope_cm-1_per_GPa": 3.2, "kinetic_energy_and_motion": "Si 91%; stretches Fe–Si"}, {"frequency_cm-1": 410, "symmetry": "Au", "allowed_in": "neither Raman nor infrared", "gruneisen_parameter": 1.53, "slope_cm-1_per_GPa": 3.2, "kinetic_energy_and_motion": "Si 91%; stretches Fe–Si"}, {"frequency_cm-1": 412, "symmetry": "B2u", "allowed_in": "infrared", "gruneisen_parameter": 1.61, "slope_cm-1_per_GPa": 3.4, "kinetic_energy_and_motion": "Si 88%; stretches Fe–Si"}, {"frequency_cm-1": 412, "symmetry": "B1u", "allowed_in": "infrared", "gruneisen_parameter": 1.31, "slope_cm-1_per_GPa": 2.8, "kinetic_energy_and_motion": "Si 86%; stretches Fe–Si"}, {"frequency_cm-1": 413, "symmetry": "B3u", "allowed_in": "infrared", "gruneisen_parameter": 1.33, "slope_cm-1_per_GPa": 2.8, "kinetic_energy_and_motion": "Si 84%; stretches Fe–Si"}, {"frequency_cm-1": 414, "symmetry": "B2g", "allowed_in": "Raman", "gruneisen_parameter": 1.28, "slope_cm-1_per_GPa": 2.7, "kinetic_energy_and_motion": "Si 93%; stretches Fe–Si"}, {"frequency_cm-1": 419, "symmetry": "B1g", "allowed_in": "Raman", "gruneisen_parameter": 1.61, "slope_cm-1_per_GPa": 3.4, "kinetic_energy_and_motion": "Si 86%; stretches Fe–Si"}, {"frequency_cm-1": 420, "symmetry": "Ag", "allowed_in": "Raman", "gruneisen_parameter": 1.41, "slope_cm-1_per_GPa": 3.0, "kinetic_energy_and_motion": "Si 77%, Fe 22%; stretches Fe–Si"}, {"frequency_cm-1": 423, "symmetry": "B1u", "allowed_in": "infrared", "gruneisen_parameter": 1.25, "slope_cm-1_per_GPa": 2.7, "kinetic_energy_and_motion": "Si 80%, Fe 18%; stretches Fe–Si"}], "bulk_modulus_GPa": 195, "percent_change_of_axes_for_1_percent_of_volume": {"a": 0.29, "b": 0.3, "c": 0.41}}, "ground_state": {"method": "r²SCAN", "program": "dft", "energy_above_hull_meV_per_atom": 0, "magnetic_order": "antiferromagnetic"}, "notes_on_the_results": {"notes": ["If it's really a metal, free electrons largely hide the infrared lines.", "A separate calculation of its harmonic spectrum, by frozen waves, found no imaginary mode at its own wavevectors.", "The remaining notes are on the crystal's structure and ground state.", "Learned potentials relaxed some other structures of this formula and put them higher, and DFT didn't calculate them, so one may still be lower."]}, "run_times": {"this_property": ["r²SCAN relaxation in a fixed cell, 6 runs (12 atoms, 540 k-points, spin-polarised): from 33 s (2 steps) to 78 s (5 steps) on 16 vCPUs, summing to 4.7 min.", "r²SCAN finite-difference Γ-point phonons with their ground state, 3 runs (12 atoms, 540 k-points, spin-polarised): 32 to 60 min each on 16 vCPUs (Intel Xeon), summing to 2.3 h.", "Together these used 38 vCPU-hours."]}}